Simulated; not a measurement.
{"formula": "Ag2BeCl4", "space_group": "I-42m", "property": "band gap", "method": {"name": "HSE06, without phonons or spin–orbit coupling, but for the values that name the coupling", "program": "dft", "known_error": "In our tests on 80 compounds of Cu or Ag, HSE06 missed the measured gap by 0.35 eV on average, and was usually too narrow."}, "notes": ["Coordinates of k are in the reciprocal axes of the conventional cell."], "caution": "The crystal's structure or ground state is in some doubt; see the notes after the results.", "structure": {"cell": {"a": 6.652, "c": 6.597}, "sites": [["Ag", "4c", 0, 0.5, 0], ["Be", "2a", 0, 0, 0], ["Cl", "8i", 0.1784, 0.1784, 0.1735]], "relaxed_in": "r²SCAN+rVV10", "starting_structure": "a calculated one from the Alexandria database"}, "values": {"band_gap_eV": 3.72, "gap_type": "indirect", "valence_top_at": "zone-boundary point k = (0.5, 0.5, 0)", "conduction_bottom_at": "Γ", "least_direct_gap_eV": 4.46, "least_direct_gap_at": "Γ", "band_gap_with_spin_orbit_eV": 3.68}, "ground_state": {"method": "r²SCAN+rVV10", "program": "dft", "energy_above_hull_meV_per_atom": 37, "band_gap_eV": 2.73, "magnetic_order": "none"}, "notes_on_the_results": {"notes": ["The gap with spin–orbit coupling is HSE06's, less the 0.04 eV that the coupling takes from the gap in r²SCAN on this structure.", "The remaining notes are on the crystal's structure and ground state.", "The crystal's relaxation moved far from the starting structure.", "The crystal's strongest bonds, judged by their lengths, formed layers before its relaxation, and now form a three-dimensional network."]}, "run_times": {"this_property": ["HSE06 single point (7 atoms, 4×4×4 k-mesh): 18 s on 16 vCPUs (Intel Xeon).", "r²SCAN single point, 2 runs (7 atoms): 8 s (4×4×4 k-mesh) and 14 s (256 k-points) on 4 vCPUs (Intel Xeon).", "r²SCAN single point with band energies, 3 runs (7 atoms, 4×4×4 k-mesh): from 9 s (bands at 17 k-points) to 20 s (bands at 60 k-points) on 4 vCPUs (Intel Xeon), summing to 38 s.", "r²SCAN+SOC single point with band energies (7 atoms, 4×4×4 k-mesh, with a search for the band edges over many further k-points): 9 s on 16 vCPUs (Intel Xeon).", "Together these used 11 vCPU-minutes.", "Of these, the runs added for a study of the band edges with spin–orbit coupling (methods run: r²SCAN, r²SCAN+SOC) used 6.4 vCPU-minutes.", "A calculation may also rest on runs that weren't added for it."]}}